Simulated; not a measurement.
{"formula": "C14H8Br2", "space_group": "C2/c", "property": "refractive index and optical absorption", "method": {"name": "r²SCAN+rVV10 by independent particles, moved to HSE06's gap, without excitons, local fields, phonons or spin–orbit coupling", "program": "dft", "known_error": "In our tests on three crystals of molecules or rare-gas atoms the refractive index was 6 to 9% too high, partly because their relaxed cells are denser than the measured ones."}, "notes": ["Local fields, which are strong in a molecule or a molecular ion, would lower the index most along its bonds, and can halve the birefringence.", "The onsets rest on HSE06's gap, which is too narrow in such crystals, and leave out excitons, which lower a real edge and so take back much of that error, or reverse it. In our two tests, that gap lay 0.3 and 0.4 eV above the measured edge of absorption.", "Coordinates of k are in the reciprocal axes of the conventional cell.", "The remaining notes are on the crystal's structure and ground state.", "In a crystal of molecules, the gap in r²SCAN+rVV10 was typically 35 to 45% narrower than by G₀W₀ in our tests."], "values": {"refractive_index_at_long_wavelengths": 2.01, "electronic_permittivity": 4.04, "refractive_index_at_589_nm": 2.12, "refractive_index_at_589_nm_by_polarisation": {"at 18° from c": 1.62, "along b": 2.21, "at 40° from a": 2.45}, "birefringence_at_long_wavelengths": 0.67, "birefringence_at_589_nm": 0.821, "abbe_number": 11, "onset_of_direct_absorption_at_1_per_μm_eV": 3.61, "onset_above_band_gap_eV": 0.05, "onset_of_direct_absorption_at_10_per_μm_eV": 3.66, "direct_absorption_at_589_nm_per_μm": 0, "efficiency_of_an_ideal_solar_cell_0.5_μm_thick_by_direct_absorption_percent": 0.8}, "structure": {"cell": {"a": 17.744, "b": 9.017, "c": 7.087, "beta": 111.96}, "sites": [["C", "8f", 0.0395, 0.2103, 0.3161], ["C", "8f", 0.0417, 0.0613, 0.8206], ["C", "8f", 0.0831, 0.0752, 0.389], ["C", "8f", 0.0842, 0.194, 0.8951], ["C", "8f", 0.1649, 0.0728, 0.5246], ["C", "8f", 0.1638, 0.1936, 0.029], ["C", "8f", 0.2046, 0.059, 0.0936], ["H", "8f", 0.0538, 0.2994, 0.8478], ["H", "8f", 0.1965, 0.1768, 0.5746], ["H", "8f", 0.1948, 0.2976, 0.0845], ["H", "8f", 0.2326, 0.4413, 0.8017], ["Br", "8f", 0.0947, 0.3916, 0.4104]], "relaxed_in": "r²SCAN+rVV10", "starting_structure": "a measured one from the Crystallography Open Database"}, "ground_state": {"method": "r²SCAN+rVV10", "program": "dft", "energy_above_hull_meV_per_atom": 164, "magnetic_order": "none"}, "notes_on_the_results": {"notes": ["Every transition is moved up by 0.62 eV, which makes the least direct gap 3.61 eV, as in HSE06. The band gap in HSE06 is 3.56 eV, and without phonons nothing is absorbed between the two.", "The transition across r²SCAN+rVV10's least direct gap, at a point near k = (0.23, 0, −0.28), is allowed: its Kane energy 2|p|²/m is 1.21 eV, as a mean over polarisations.", "The polarisations' onsets lie close together: their spread, from where one reaches 1 per μm to where all do, is 0.08 eV.", "Up to 11 eV, the mean ε₂, smoothed by 0.1 eV, has 5 peaks, of which the lowest in energy and the most prominent are 6.6 at 3.9 eV, 4.2 at 4.8 eV, 2.2 at 7.0 eV and 3.2 at 9.7 eV."]}, "run_times": {"this_property": ["HSE06 single point with band energies (48 atoms, 30 k-points, bands at 7 k-points): 42 s on 32 vCPUs (Intel Xeon).", "r²SCAN+rVV10 single point with independent-particle optics (48 atoms, 32 k-points, 201 bands, k·p interpolation between the k-points): 42 s on 16 vCPUs (Intel Xeon).", "r²SCAN+rVV10 single point with independent-particle optics (48 atoms, 32 k-points, 1 k-point for the optics, 70 empty bands): 24 s on 16 vCPUs (Intel Xeon).", "Together these used 40 vCPU-minutes."]}}